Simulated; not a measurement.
{"formula": "SrMgSi", "space_group": "Pnma", "property": "point defect", "of": {"defect": "interstitial Mg"}, "method": {"name": "r²SCAN supercell at one k-point, searched from several starting structures in PBEsol, corrected for its size, and set against HSE06's band edges", "program": "VASP 6.6.1, with our DFT code for the band edges and the permittivity, and pydefect 0.10.1 for the correction"}, "notes": ["Aligned by the mean electrostatic potential, HSE06's valence-band top lies 0.16 eV below r²SCAN's, and its conduction-band bottom 0.04 eV below r²SCAN's, whose gap is 0.23 eV with the supercell's settings. Unless it is said below, a deep level stays put while those edges move, so its depth changes by that edge's shift.", "Only its likeliest places were calculated, so a lower one may have been missed. Only the nearest neighbours are listed, so longer bonds may be left out.", "The remaining notes are on the crystal's structure and ground state.", "A real form can lie above another if it is made at high pressure or temperature. DFT can also misrank two forms, as r²SCAN puts rutile above anatase, and hcp Co above bcc."], "caution": "Some of these results are doubtful; see the notes after them.", "structure": {"cell": {"a": 7.82, "b": 4.597, "c": 8.476}, "sites": [["Sr", "4c", 0.0139, 0.25, 0.1843], ["Mg", "4c", 0.1427, 0.25, 0.5646], ["Si", "4c", 0.2824, 0.25, 0.8923]], "relaxed_in": "r²SCAN", "starting_structure": "a calculated one from the Materials Project"}, "values": {"host_band_gap_eV": 0.35, "stable_charges": [2, 1, 0], "further_charges_may_be_stable": true, "transition_levels": [{"charges": "+2/+1", "above_valence_band_eV": 0.32, "below_conduction_band_eV": 0.03, "kind": "shallow donor"}, {"charges": "+1/0", "above_valence_band_eV": 0.35, "below_conduction_band_eV": 0.01, "kind": "shallow donor"}], "formation_energy_with_fermi_level_at_valence_band_top_eV": {"+2": 2.05, "+1": 2.37, "0": 2.72}, "formation_energy_with_fermi_level_in_mid_gap_eV": 2.41, "growth_for_these_energies": {"favours_the_defect": "most", "chemical_potentials_from_elements_at_0_K_eV": {"Mg": 0.0}, "in_equilibrium_with": ["elemental Mg"]}, "opposite_growth": {"chemical_potentials_from_elements_at_0_K_eV": {"Mg": -0.3}, "in_equilibrium_with": ["solid SrSi from the Materials Project"], "adds_to_formation_energy_eV": 0.3}}, "ground_state": {"method": "r²SCAN", "program": "our DFT code", "energy_above_hull_meV_per_atom": 12, "magnetic_order": "none"}, "notes_on_the_results": {"notes": ["Charges from +2 to 0 were calculated, in a supercell of 48 atoms whose images lie 11.5 Å apart. There, at one mean-value k-point, away from Γ, VASP relaxed six defect structures with PBEsol, and then, with r²SCAN, the best at each charge that the defect held. A relaxation stops, often at its first step in the second functional, once it is predicted to gain under 4 meV more in the first or 8 meV in the second, and that gain is counted. One that runs out of steps may have up to 50 meV left. The size correction (after Kumagai and Oba) uses a static permittivity of 24 to 30 by axis, from our DFT code's perturbation theory with r²SCAN. That functional gives this crystal a direct gap of only 0.27 eV, so the permittivity is a rough one, from a coarse k-mesh that avoids the points of high symmetry.", "The level (+2/+1) is shallow: no deeper state of its electron was found by a search that began in PBEsol, and a hydrogen-like model with a calculated band mass of 0.4 free-electron masses binds it by roughly 0.032 eV. The level (+1/0) is shallow: no deeper state of its electron was found by a search that began in PBEsol, and a hydrogen-like model with a calculated band mass of 0.4 free-electron masses binds it by under 0.01 eV.", "At a charge of +2, it has 1 Mg at 2.61 Å, 4 Si at 2.63 to 3.06 Å and 3 Sr at 2.90 to 2.94 Å.", "No run was made at a negative charge, since the search stops where PBEsol shows no level of the defect's own for more electrons, so such a state isn't ruled out.", "The remaining notes are on the crystal's structure and ground state.", "The crystal lies 12 meV per atom above another structure of this formula, one built by analogy with a form of BaMgSi, in space group P4/nmm.", "In r²SCAN, a gap as narrow as this crystal's is often half the real one, or less."], "on_the_method": {"known_error": "This sort of defect wasn't checked systematically, but donors' levels deeper than 0.1 eV were 0.4 eV from measured ones on average, and anion vacancies' 0.6 eV; formation energies were 0.5 eV off for Schottky and Frenkel pairs, nearly all in halides, and a like calculation of neutral oxygen vacancies was 0.8 eV off."}}, "run_times": {"this_property": ["Our DFT code, r²SCAN single point (12 atoms, 45 k-points): 5 s on 4 vCPUs (AMD EPYC).", "Our DFT code, HSE06 single point with band energies, 2 runs (12 atoms, 54 k-points, bands at 4 k-points): 80 to 91 s each on 16 vCPUs (Intel Xeon).", "Our DFT code, r²SCAN single point with band energies (12 atoms, 72 k-points, bands at 4 k-points): 7 s on 4 vCPUs (AMD EPYC).", "Our DFT code, r²SCAN DFPT permittivity and Born charges with their ground state (12 atoms, 45 k-points): 98 s on 16 vCPUs (Intel Xeon).", "Our DFT code, r²SCAN DFPT Γ-point phonons with their ground state (12 atoms, 45 k-points): 7.0 min on 16 vCPUs (Intel Xeon).", "pydefect, finite-size charge corrections, 5 runs: 2 to 3 s each on 4 vCPUs, summing to 13 s.", "Its runs, timed or not, include those on the perfect crystal, and any on an element, but not those behind its hull of competing phases."]}}